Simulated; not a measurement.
{"formula": "Cr2CoC", "space_group": "Pnma", "property": "plasma frequency and Fermi velocity", "method": {"name": "r²SCAN", "program": "The DFT code and BoltzTraP2 26.3.1", "known_error": "In our tests on 28 metals, its plasma frequencies missed the measured ones by 13% in the median and were mostly too high, most of all in the magnets Fe and FeSn, at 1.7 and 2.6 times the measured."}, "notes": ["BoltzTraP2 interpolated the bands from 952 irreducible k-points. The sums over the Fermi surface are at 300 K, without spin–orbit coupling. The plasma frequency is Drude's, unscreened. All electrons are taken to have one mean free path λ, which isn't calculated. Correlations that make electrons heavier are left out.", "These are the figures of the magnetic order that is given, and can change much with that order.", "The remaining notes are on the crystal's structure and ground state.", "r²SCAN puts the magnetic metals Cr, Fe and Co too low in energy beside many of their compounds, so one that has been made can seem unstable, most of all where that element is among its competing phases.", "r²SCAN can give a metal moments that are too large, or that the real one lacks, and can choose the wrong order."], "structure": {"cell": {"a": 5.188, "b": 6.698, "c": 4.606}, "sites": [["Cr", "8d", 0.1821, 0.0666, 0.1748], ["Co", "4c", 0.0405, 0.25, 0.6614], ["C", "4c", 0.3723, 0.25, 0.4772]], "relaxed_in": "r²SCAN", "starting_structure": "a calculated one, made by putting other elements into a structure from the Materials Project or the Crystallography Open Database and relaxing it with the learned potential PET-OMat"}, "values": {"plasma_frequency_eV": 1.23, "rms_fermi_velocity_1e5_m_per_s": 1.32, "resistivity_times_mean_free_path_1e-16_ohm_m2": 46.6, "lowest_plasma_frequency_eV": 0.99, "highest_plasma_frequency_eV": 1.38, "resistivity_times_mean_free_path_along_best_axis_1e-16_ohm_m2": 37.0, "resistivity_times_mean_free_path_along_worst_axis_1e-16_ohm_m2": 63.9}, "ground_state": {"method": "r²SCAN", "program": "dft", "energy_above_hull_meV_per_atom": 82, "magnetic_order": "antiferromagnetic"}, "notes_on_the_results": {"notes": ["The plasma frequency is 1.38 eV along a, 1.28 along b and 0.99 along c, with a root mean square of 1.23. On their own k-mesh, these sums have 0.33 states per eV and atom at the Fermi level.", "The resistivity times λ is 37.0 × 10⁻¹⁶ Ω m² along a, 46.0 along b and 63.9 along c, with a harmonic mean of 46.6."]}, "run_times": {"this_property": ["r²SCAN single point with band energies, 6 runs (16 atoms, 560 k-points, spin-polarised): from 49 s to 2.2 min (both of those: bands at 320 k-points) on 16 vCPUs, summing to 7.9 min.", "BoltzTraP2, band interpolation and Boltzmann transport, 3 runs (16 atoms, 16 bands): from 5 s (136 irreducible k-points) to 10 s (952 irreducible k-points) on 4 vCPUs (Intel Xeon), summing to 20 s.", "Together these used 2.1 vCPU-hours."]}}